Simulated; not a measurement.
{"formula": "Bi2TiO5", "space_group": "C2/c", "property": "refractive index and optical absorption", "method": {"name": "r²SCAN with spin–orbit coupling, by independent particles, with the shift that would give HSE06's gap without the coupling, and without excitons, local fields or phonons", "program": "dft", "known_error": "In our tests it missed 15 measured gaps of compounds of Tl, Pb or Bi by 0.4 eV on average, mostly too low, and eight refractive indices were 4% too high."}, "notes": ["Each transition is smeared by 0.1 eV, which limits how well an onset is placed.", "The onsets share the error of HSE06's gap. In our tests on 35 oxides of early transition metals to which it gave over 4 eV, HSE06's gap was always wider than the measured one, mostly an edge of absorption, by 1.0 eV on average.", "The remaining notes are on the crystal's structure and ground state.", "With spin–orbit coupling a gap in r²SCAN is usually too narrow, so it needn't be nearer the real one than the gap without."], "caution": "The crystal's structure or ground state is in some doubt; see the notes after the results.", "structure": {"cell": {"a": 15.496, "b": 7.075, "c": 11.211, "beta": 122.57}, "sites": [["Bi", "8f", 0.0436, 0.2432, 0.4905], ["Bi", "8f", 0.1399, 0.1186, 0.845], ["Ti", "8f", 0.1855, 0.4034, 0.3132], ["O", "8f", 0.0255, 0.0943, 0.9123], ["O", "8f", 0.0891, 0.5156, 0.1498], ["O", "8f", 0.1258, 0.188, 0.3228], ["O", "8f", 0.1924, 0.1357, 0.6713], ["O", "8f", 0.2101, 0.4428, 0.9583]], "relaxed_in": "r²SCAN", "starting_structure": "a calculated one from the Alexandria database"}, "values": {"refractive_index_at_long_wavelengths": 2.26, "electronic_permittivity": 5.09, "refractive_index_at_589_nm": 2.36, "refractive_index_at_589_nm_by_polarisation": {"along b": 2.34, "perpendicular to the ab plane": 2.35, "along a": 2.38}, "birefringence_at_long_wavelengths": 0.028, "birefringence_at_589_nm": 0.044, "abbe_number": 17, "onset_of_direct_absorption_at_1_per_μm_eV": 3.66, "onset_above_band_gap_eV": 0.04, "onset_of_direct_absorption_at_10_per_μm_eV": 3.92, "direct_absorption_at_589_nm_per_μm": 0, "efficiency_of_an_ideal_solar_cell_0.5_μm_thick_by_direct_absorption_percent": 0.6}, "ground_state": {"method": "r²SCAN", "program": "dft", "energy_above_hull_meV_per_atom": 62, "magnetic_order": "none"}, "notes_on_the_results": {"notes": ["Every transition is moved up by 0.70 eV, which without the coupling would make the least direct gap 4.11 eV, as in HSE06. The coupling narrows r²SCAN's least direct gap by 0.45 eV, to 2.96 eV, which the shift makes 3.66 eV. It narrows r²SCAN's band gap by 0.45 eV, and the same change turns the 4.07 eV in HSE06 into 3.62 eV.", "The polarisations' onsets lie close together: their spread, from where one reaches 1 per μm to where all do, is 0.05 eV.", "Up to 11 eV, the mean ε₂, smoothed by 0.1 eV, has a peak of 7.4 at 6.5 eV.", "Without the coupling, by the same functional and shift, absorption would reach 1 per μm at 4.18 eV, which is 0.11 eV above its band gap of 4.07 eV; the spread between polarisations would be 0.18 eV; the index at 589 nm would be 2.29; the Abbe number would be 20.9; a film's efficiency would be 0.0%.", "The remaining notes are on the crystal's structure and ground state.", "Another structure of this formula, one from the Materials Project in space group Cmc2_1, lies 49 meV per atom below the crystal.", "The ground state's band edges weren't searched for again with spin–orbit coupling, so its gap with that may be too wide.", "Without spin–orbit coupling, a wide gap in r²SCAN of an oxide of Bi is typically within about 10% of the measured edge of absorption."]}, "run_times": {"this_property": ["r²SCAN single point (32 atoms, 24 k-points): 21 s on 4 vCPUs (AMD EPYC).", "HSE06 single point with band energies (32 atoms, 12 k-points, bands at 6 k-points): 37 s on 16 vCPUs (AMD EPYC).", "r²SCAN+SOC single point with band energies (32 atoms, 24 k-points, with a search for the band edges over many further k-points): 38 s on 16 vCPUs (AMD EPYC).", "r²SCAN+SOC single point with independent-particle optics (32 atoms, 45 k-points, 360-point k-mesh for the optics, 540 bands): 14 min on 16 vCPUs (AMD EPYC).", "r²SCAN single point with independent-particle optics, 2 runs (32 atoms, 45 k-points, 270 bands): 52 s (k·p interpolation between the k-points) and 1.8 min (360-point k-mesh for the optics) on 16 vCPUs (AMD EPYC).", "Together these used 4.8 vCPU-hours."]}}